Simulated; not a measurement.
{"formula": "Be2GeO4", "space_group": "R-3", "property": "effective masses", "method": {"name": "r²SCAN without spin–orbit coupling or phonons, as the bare bands' conductivity masses, averaged over each edge's carriers at 300 K", "program": "The DFT code and BoltzTraP2 26.3.1", "known_error": "We have no test on bands as narrow as its holes', whose masses depend strongly on the functional, and whose real carriers often hop as small polarons, while in our tests the electrons' masses of 12 semiconductors were 8% off HSE06's."}, "notes": ["A carrier's mass is the harmonic mean over directions.", "The distance to the next band is the least at one k-point, among the states within 0.1 eV of the edge.", "The remaining notes are on the crystal's structure and ground state.", "The gap in r²SCAN is typically 20 to 30% too narrow, by our tests."], "structure": {"cell": {"a": 12.751, "c": 8.436}, "sites": [["Be", "18f", 0.0146, 0.2086, 0.4156], ["Be", "18f", 0.02, 0.2138, 0.085], ["Ge", "18f", 0.0182, 0.2129, 0.7502], ["O", "18f", 0.0021, 0.6612, 0.2499], ["O", "18f", 0.0811, 0.2059, 0.25], ["O", "18f", 0.0897, 0.2098, 0.5746], ["O", "18f", 0.0946, 0.2136, 0.9247]], "relaxed_in": "r²SCAN", "starting_structure": "a calculated one from the Materials Project"}, "values": {"electron_mass_mₑ": 0.52, "electron_masses_by_direction_mₑ": {"in the ab plane": 0.52, "along c": 0.51}, "electron_density_of_states_mass_mₑ": 0.51, "effective_density_of_conduction_states_at_300_K_per_cm3": 9.1e+18, "conduction_bottom_at": "Γ", "distance_to_the_next_conduction_band_eV": 1.7, "hole_mass_mₑ": 4.5, "hole_masses_by_direction_mₑ": {"in the ab plane": 18, "along c": 1.8}, "hole_density_of_states_mass_mₑ": 10, "effective_density_of_valence_states_at_300_K_per_cm3": 7.9e+20, "valence_top_at": "Γ", "distance_to_the_next_valence_band_eV": 0.0}, "ground_state": {"method": "r²SCAN", "program": "dft", "energy_above_hull_meV_per_atom": 0, "magnetic_order": "none"}, "run_times": {"this_property": ["r²SCAN single point with band energies, 5 runs (42 atoms, 3×3×3 k-mesh): from 14 s (bands at 30 k-points) to 63 s (bands at 320 k-points) on 16 vCPUs, summing to 3.6 min.", "BoltzTraP2, band interpolation and Boltzmann transport (42 atoms, 6 bands, 482 irreducible k-points): 5 s on 4 vCPUs (AMD EPYC).", "Together these used 59 vCPU-minutes."]}}